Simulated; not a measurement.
{"formula": "HfAl4C4", "space_group": "P-3m1", "property": "thermal expansion", "method": {"name": "the quasi-harmonic approximation to first order (Grüneisen's relation), by finite displacements in r²SCAN", "program": "The DFT code for the forces and stresses, with our own scripts for the phonons and their sums", "known_error": "In our test of r²SCAN on 24 metals, mostly elements, the mean coefficient near 300 K was typically 10% from the measured one, and nine in ten were within 27%, while along an axis r²SCAN and PBEsol differed by up to 7 × 10⁻⁶/K in seven metals, and by 17 in a layered one."}, "notes": ["The phonons are frozen waves at 2 special wavevectors, in supercells of up to 36 atoms, with the crystal pulled and pushed by up to 0.8%.", "The modes and the stiffness are kept as at 0 K, so above 300 K a real crystal's coefficient usually rises further than these do.", "The full quasi-harmonic approximation, which lets the crystal soften as it swells and here, as a simplification, takes each frequency as a straight line in the strain, is no surer than the first order.", "The listed modes are at the volume of 0 K, and their Grüneisen parameters are for pressure from all sides. A single mode's is less sure than a group's, above all at a low frequency.", "In a metal the axes are much less sure than their mean.", "Left out are defects, melting and other changes of phase, and any anharmonicity beyond the modes' shift with strain.", "A mean coefficient is over the directions, and at one temperature unless a range is named. The bulk moduli are Reuss's bound. Those at 0 and 300 K are the static lattice's at those temperatures' volumes, so they have only the softening that comes from swelling. The modes are grouped by frequency, and their Grüneisen parameters are weighted by heat capacity. Those, the thermal pressures and any compliances are at the volume of 0 K with zero-point motion, and the mean coefficient is the thermal pressure over three times the modulus there.", "The values leave out spin–orbit coupling."], "structure": {"cell": {"a": 3.326, "c": 21.924}, "sites": [["Hf", "2d", "1/3", "2/3", 0.0608], ["Al", "2c", 0, 0, 0.165], ["Al", "2c", 0, 0, 0.3514], ["Al", "2d", "1/3", "2/3", 0.5454], ["Al", "2d", "1/3", "2/3", 0.7322], ["C", "1a", 0, 0, 0], ["C", "1b", 0, 0, 0.5], ["C", "2c", 0, 0, 0.2531], ["C", "2d", "1/3", "2/3", 0.6328], ["C", "2d", "1/3", "2/3", 0.8768]], "relaxed_in": "r²SCAN", "starting_structure": "a calculated one from the Materials Cloud three-dimensional crystals database, as copied in the data set Massive Atomic Diversity"}, "values": {"mean_linear_expansion_at_300_K_1e-6_per_K": 5.8, "expansion_by_axis_at_300_K_1e-6_per_K": {"a": 4.7, "b": 4.7, "c": 8.1}, "thermal_pressure_by_axis_at_300_K_MPa_per_K": {"a": 2.9, "b": 2.9, "c": 3.8}, "compliances_at_0_K_per_TPa": {"S11 + S12": 2.12, "S13": -0.37, "S33": 2.71}, "mean_linear_expansion_by_temperature_1e-6_per_K": {"100 K": 2.0, "200 K": 4.3, "300 K": 5.8, "400 K": 6.7, "500 K": 7.3, "700 K": 7.8, "1000 K": 8.1, "1300 K": 8.2}, "mean_linear_expansion_from_300_to_1000_K_1e-6_per_K": 7.5, "fully_quasi_harmonic_expansion_at_300_K_1e-6_per_K": 6.0, "mean_gruneisen_parameter_at_300_K": 1.32, "mean_frequency_by_third_of_the_modes_cm-1": {"lowest": 191, "middle": 426, "highest": 698}, "gruneisen_parameter_by_third_of_the_modes": {"lowest": 1.3, "middle": 1.3, "highest": 1.3}, "part_of_mean_expansion_by_third_of_the_modes_1e-6_per_K": {"lowest": 2.7, "middle": 2.0, "highest": 1.2}, "thermal_pressure_at_300_K_MPa_per_K": 3.2, "zero_point_swelling_percent_of_volume": 0.8, "volume_at_300_K_Å3_per_atom": 11.79, "density_at_300_K_g_per_cm3": 5.23, "static_bulk_modulus_GPa": 188, "bulk_modulus_at_0_K_GPa": 183, "bulk_modulus_at_300_K_GPa": 181, "heat_capacity_at_constant_pressure_at_300_K_J_per_K_mol_atoms": 17.4, "specific_heat_at_300_K_J_per_g_K": 0.467, "electrons_part_of_heat_capacity_J_per_K_mol_atoms": 0.1, "calculated_wavevectors": [{"at": "A", "percent_of_zone": 25.0, "modes_as_cm-1_and_gruneisen_parameter": [[29, 0.6], [29, 0.6], [51, 0.8], [51, 0.8], [52, 1.6], [85, 1.2], [96, 1.8], [96, 1.8], [107, 1.0], [107, 1.0], [155, 0.3], [155, 0.3], [184, 1.33], [196, 1.03], [207, 1.39], [207, 1.39], [217, 1.01], [217, 1.01], [265, 1.3], [265, 1.3], [275, 1.49], [279, 0.77], [279, 0.77], [288, 1.01], [288, 1.01], [336, 1.94], [364, 1.35], [396, 0.91], [397, 0.97], [427, 2.17], [427, 2.17], [427, 2.77], [427, 2.77], [486, 0.94], [505, 2.01], [505, 2.01], [533, 1.68], [533, 1.68], [541, 1.12], [561, 1.28], [585, 1.15], [653, 0.98], [720, 1.41], [725, 1.38], [725, 1.38], [725, 1.38], [725, 1.38], [741, 1.34], [741, 1.34], [741, 1.34], [741, 1.34], [775, 1.3], [817, 1.25], [859, 1.26]]}, {"at": "L", "percent_of_zone": 75.0, "modes_as_cm-1_and_gruneisen_parameter": [[111, 2.7], [118, 3.0], [118, 2.3], [130, 2.2], [171, 1.92], [186, 0.73], [202, -0.18], [203, 1.29], [222, 1.24], [236, 0.97], [237, 0.88], [261, 1.76], [262, 1.07], [273, 1.12], [280, 0.8], [283, 1.6], [290, 1.0], [327, 1.36], [342, 1.29], [352, 0.77], [363, 0.48], [363, 0.5], [365, 1.15], [373, 1.37], [381, 1.3], [447, 0.91], [460, 2.34], [464, 1.3], [469, 1.4], [471, 1.72], [500, 0.9], [505, 1.21], [513, 1.19], [521, 1.86], [525, 1.04], [528, 1.75], [567, 0.98], [567, 0.98], [589, 1.25], [616, 1.62], [638, 1.37], [670, 1.21], [706, 1.44], [707, 1.44], [731, 1.38], [732, 1.42], [732, 1.42], [738, 1.36], [746, 1.46], [746, 1.46], [776, 1.21], [778, 1.21], [784, 1.25], [784, 1.25]]}]}, "ground_state": {"method": "r²SCAN", "program": "dft", "energy_above_hull_meV_per_atom": 12, "magnetic_order": "none"}, "notes_on_the_results": {"notes": ["As a check, a set that samples the zone more coarsely (one special wavevector, in a supercell of 36 atoms) gives a mean coefficient of 5.8 × 10⁻⁶/K and a mean Grüneisen parameter of 1.33, both at 300 K. Along an axis the two sets' coefficients differ by up to 0.8 × 10⁻⁶/K. Both sets were chosen by the learned potentials PET-OMAD and PET-MAD, which give 5.6 and 6.0 × 10⁻⁶/K for the mean coefficient at 300 K, on structures that the potentials relaxed and DFT didn't.", "In the coarser set of wavevectors, the Grüneisen parameters of the groups of modes differ by up to 0.09, and their mean frequencies by up to 14%.", "Modes with a negative Grüneisen parameter cancel under 1% of what the rest adds to the mean coefficient. In the coarser set that share is 0%.", "In DFT the crystal has no imaginary mode at the wavevectors that were calculated for these numbers, near the volume that zero-point motion gives it. The electrons are smeared by 0.25 eV, which can hide an instability that comes from states near the Fermi level. The crystal is stable throughout the zone in the learned potentials PET-OMAD, PET-MAD and PET-OMat, on structures that the potentials relaxed and DFT didn't.", "A separate calculation of its harmonic spectrum, by frozen waves, found no imaginary mode at its own wavevectors."]}, "run_times": {"this_property": ["The learned potential PET-OMAD, relaxation, and quasi-harmonic phonons in supercells (18-atom unit cell): 2.7 min on 4 vCPUs (AMD EPYC).", "The learned potential PET-MAD, relaxation, and quasi-harmonic phonons in supercells (18-atom unit cell): 3.8 min on 4 vCPUs (AMD EPYC).", "The learned potential PET-OMat, relaxation, and quasi-harmonic phonons in supercells (18-atom unit cell): 2.8 min on 4 vCPUs (AMD EPYC).", "r²SCAN single point, 26 runs (18 atoms, 225 k-points): from 14 s to 21 s (539 eV cutoff) on 4 vCPUs (AMD EPYC), summing to 7.5 min.", "r²SCAN single point, 188 runs (36 atoms): from 12 s to 43 s (both of those: 60 k-points, 538 eV cutoff) on 16 vCPUs, summing to 70 min.", "Together these used 20 vCPU-hours."]}}